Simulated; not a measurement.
{"film": "amorphous In₂O₃", "defect": "one added H", "method": "Plane-wave PAW DFT in VASP 6.6.1, with the potentials In_d, Ga_d_GW, Zn, O and H, at 450 eV, in a periodic amorphous cell of about 72 metal atoms, made self-consistent at the one k-point (¼, ¼, ¼). Each run begins with a rough one in PBEsol, which in a charged cell gives a BRMIX warning, as it starts from neutral atoms. Every run is a single point at a structure that r²SCAN relaxed in our DFT code, in a cell that a learned potential had quenched. A defect's structure is a minimum from a search about one site. It needn't be the lowest there, nor its charge the stable one. The cell has one defect for about 100 O, and a uniform background cancels any charge. Its O are matched to the perfect film's by the least movement, which also names any vacant site, and a distance from the defect is from the nearest of that site and its H. r²SCAN and LAK are meta-GGAs, and HSE06 is a screened hybrid. A quadrupole coupling, as NMR sees it, is C_Q = eQV_zz/h, where V_zz is the largest principal value in size of the electric field gradient at the nucleus, with the atoms at rest and no spin. η is that tensor's asymmetry, from 0 to 1, and near 1 the sign of C_Q means little. Q is 2.85783 for ²H, −25.58 for ¹⁷O, 772 for ¹¹⁵In, 107 for ⁷¹Ga and 122 for ⁶⁷Zn, in mb (Pyykkö, Mol. Phys. 116, 1328, 2018), the last good to 8%. The cores are frozen, so their polarisation is left out. The atoms described are any H, any hydroxyl's O, the nearest metal to any H on metal and, where electrons are trapped, the nearby metal or pair of metals whose spheres gain most s electrons in r²SCAN. Beside an H, those must also match the metals that hold the electrons in our DFT code. If that leaves no O or no metal, the most changed one is added, which is that within 4 Å whose 1s level the defect moves most, up or down. In, Ga and Zn count as bonded to O within 2.65, 2.35 and 2.5 Å, and to H within 2.45, 2.2 and 2.25, and H to O within 1.3.", "film's_making": "The film is modelled by 7 cubic, periodic and stoichiometric cells of 180 atoms, with no surface and no hydrogen of their own. A learned potential cooled each from a melt, at 30 K/ps from 1,900 to 700 K, at no pressure. Most compositions were cooled more slowly, but those like this one then tend to crystallise. 5 more of this film's cells were dropped for beginning to crystallise. r²SCAN relaxed the cells to zero pressure, though a cube keeps a shear stress of about 1 GPa, and aged them: it put a vacancy (neutral, and +2) or a proton at each O, or a hydride beside each metal atom, relaxed, undid that and relaxed again, and kept any form that was over 0.04 eV lower with no O–O or metal–metal bond. A wider search can still find lower ones. A sputtered or ALD film isn't made so, and its structure may differ.", "known_errors": "Against PySCF's r²SCAN with all electrons in 11 small molecules, the gradients at In, Ga and Zn were on average 10 to 12% too small with the usual potentials, and 2 to 4% with semicore ones, which free the next s and p shells. With either they were about 4% too small at O, and 3% too large at H. In four cells of amorphous InGaZnO₄, semicore potentials raised In's by 10%, Ga's by 9% and Zn's by 4%. No value here is corrected for that. In five defects' cells with the usual potentials, a cutoff of 600 eV or four k-points moved an element's in r²SCAN by under 1% on average. No larger cell was tried, and no second code has repeated a film.", "lab_check": "Against seven measured couplings of Zn, Ga and O in crystalline oxides and hydroxides, r²SCAN's median miss was 20%, which misses our bar of 15%, LAK's 20% and HSE06's 18%. r²SCAN's were 20 to 26% too small at three Ga, 43% at the one Zn, and up to 17% too large at three O. With semicore potentials, which we tried afterwards, its median miss was 18%. We found none at In or H, or in a film.", "series": "Quadrupole couplings: added H atoms in amorphous In₂O₃", "cell": {"name": "cell 2, site 161", "atoms_with_no_defect": "In72 O108", "side_Å": 13.55, "film's_density_g/cm³": 6.77}, "charge": "−1", "hydrogen_is": "a hydroxyl", "atoms_within_4_Å_of_the_defect_or_described_below,_by_their_numbers_in_this_cell,_xyz_in_Å": "H 180: 0.00 0.00 0.00; O 121: 0.47 0.12 0.86; O 124: -0.58 -0.19 -1.95; In 47: -1.24 -0.29 2.28; In 10: 1.62 -1.78 1.17; O 161: 0.69 -2.63 -0.62; O 89: -2.70 -0.33 0.73; O 138: 2.03 0.41 -2.11; In 5: 2.77 1.13 -0.25; O 135: -0.57 -2.34 1.95; In 43: 1.12 -1.62 -2.42; In 27: 0.31 1.50 -2.83; O 172: 3.24 -0.94 0.11; O 105: 1.50 3.15 -0.24; In 64: -2.58 -0.55 -2.36; O 93: -2.19 2.84 0.56; In 62: -1.13 -3.50 0.08; O 106: -2.42 -2.50 -1.39; In 6: -3.54 1.34 -0.21; O 165: 2.97 1.67 1.71; In 60: -0.57 3.84 -0.41; O 90: -0.72 3.13 -2.32; In 18: 1.10 -0.88 -5.19", "about_this_form": ["In r²SCAN this form's highest filled level lies over the conduction edge or within 0.3 eV of it, so in a larger cell the band may take its electrons.", "Its H is bonded as at charge +1, and metals nearby trap the two further electrons. Except in Ga-rich films with no In, such forms nearly always lie over their site's form at +1 in HSE06, even with the Fermi level at the conduction edge.", "The film doesn't go back once this defect is undone, so its changes include a lasting rearrangement."], "nuclei": [{"nucleus": "²H of atom 180", "is": "a hydroxyl's H", "neighbours_(and_how_many_O_each_metal_has)": "nearest O at 0.985 and 2.04 Å; its O has In at 2.24 Å (6 O), In at 2.27 Å (6 O)", "C_Q_MHz": {"r²SCAN": 0.24, "LAK": 0.239, "HSE06": 0.241}, "η": {"r²SCAN": 0.03, "LAK": 0.03, "HSE06": 0.03}}, {"nucleus": "¹⁷O of atom 121", "is": "a hydroxyl's O", "neighbours_(and_how_many_O_each_metal_has)": "In at 2.24 Å (6 O), In at 2.27 Å (6 O); H at 0.985 Å", "from_the_defect_Å": 0.99, "in_the_perfect_film": "In at 2.10 Å (5 O), In at 2.15 Å (6 O), In at 2.26 Å (6 O)", "moved_from_there_Å": 0.38, "in_the_perfect_film_in_r²SCAN": {"C_Q_MHz": 5.6, "η": 0.55}, "C_Q_MHz": {"r²SCAN": -5.24, "LAK": -5.54, "HSE06": -5.22}, "η": {"r²SCAN": 0.53, "LAK": 0.47, "HSE06": 0.55}}, {"nucleus": "¹¹⁵In of atom 43", "is": "a metal with a share of the trapped electrons", "neighbours": "O at 2.11, 2.24, 2.24 and 2.27 Å; nearest metal In at 2.87 Å", "from_the_defect_Å": 3.12, "in_the_perfect_film": "O at 2.02, 2.06, 2.10 and 2.15 Å; nearest metal In at 3.34 Å", "moved_from_there_Å": 0.51, "s_electrons_gained_in_r²SCAN": 0.1, "in_the_perfect_film_in_r²SCAN": {"C_Q_MHz": 192, "η": 0.76}, "C_Q_MHz": {"r²SCAN": 293, "LAK": 292, "HSE06": 311}, "η": {"r²SCAN": 0.63, "LAK": 0.72, "HSE06": 0.65}}, {"nucleus": "¹¹⁵In of atom 18", "is": "a metal with a share of the trapped electrons", "neighbours": "O at 2.10, 2.12, 2.18 and 2.30 Å; nearest metal In at 2.87 Å", "from_the_defect_Å": 5.38, "in_the_perfect_film": "O at 2.02, 2.03, 2.11, 2.22 and 2.47 Å; nearest metal In at 3.17 Å", "moved_from_there_Å": 0.33, "s_electrons_gained_in_r²SCAN": 0.07, "in_the_perfect_film_in_r²SCAN": {"C_Q_MHz": -388, "η": 0.69}, "C_Q_MHz": {"r²SCAN": -195, "LAK": -181, "HSE06": -198}, "η": {"r²SCAN": 0.7, "LAK": 0.9, "HSE06": 0.83}}], "other_atoms_within_4_Å": {"columns": "the atom (and its neighbours), its distance from the defect in Å, C_Q in MHz in the perfect film in r²SCAN, the same here in r²SCAN, LAK and HSE06, and η here in r²SCAN", "rows": ["O 124 (In3, was In4) 2.04 2.70 3.18 2.88 3.48 0.31", "In 47 (6 O, was 5 O) 2.61 128 123 123 129 0.44", "In 10 (6 O) 2.67 161 -151 -151 -158 0.89", "O 161 (In4) 2.79 -2.57 1.87 1.79 1.94 0.70", "O 89 (In3) 2.81 5.67 5.31 4.91 5.65 0.46", "O 138 (In4) 2.95 -2.62 -1.06 -1.00 -1.05 0.86", "In 5 (5 O, was 6 O) 3.00 202 -265 -263 -279 0.91", "O 135 (In4) 3.10 2.47 2.26 2.09 2.46 0.54", "In 27 (5 O) 3.22 265 265 263 278 0.66", "O 172 (In3) 3.38 -3.01 5.23 4.85 5.53 0.48", "O 105 (In4) 3.50 1.09 1.29 1.29 1.33 0.71", "In 64 (5 O) 3.54 300 123 121 127 0.42", "O 93 (In4) 3.63 1.83 -1.49 -1.33 -1.64 0.63", "In 62 (6 O) 3.68 -143 149 149 156 0.96", "O 106 (In4) 3.74 -3.44 -2.38 -2.27 -2.47 0.58", "In 6 (5 O) 3.79 -138 202 199 216 0.87", "O 165 (In3) 3.82 5.42 4.91 4.38 5.25 0.16", "In 60 (6 O) 3.90 -98 131 130 140 0.62", "O 90 (In3) 3.96 5.32 5.48 4.96 5.79 0.30"]}, "run_times": ["r²SCAN ground state, with core levels and field gradients, in VASP, 2 runs (180 to 181 atoms): 562 to 587 s each on 16 vCPUs (AMD EPYC).", "LAK ground state, with core levels and field gradients, in VASP (181 atoms): 852 s on 16 vCPUs (Intel Xeon).", "HSE06 ground state, with core levels and field gradients, in VASP (181 atoms): 2,799 s on 16 vCPUs (Intel Xeon)."]}